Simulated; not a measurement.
{"formula": "NaAlSeS", "space_group": "Cc", "property": "band gap", "method": {"name": "HSE06, without phonons or spin–orbit coupling, but for the values that name the coupling", "program": "dft", "known_error": "In our tests on crystals other than halides to which it gave 4 to 6 eV, HSE06 missed 14 measured band gaps by 0.4 eV on average, nearly always too narrow, and 28 edges of absorption by as much, either way."}, "notes": ["Coordinates of k are in the reciprocal axes of the conventional cell."], "structure": {"cell": {"a": 9.081, "b": 9.151, "c": 6.397, "beta": 133.08}, "sites": [["Na", "4a", 0, 0.1329, 0], ["Al", "4a", 0.014, 0.3807, 0.4935], ["Se", "4a", 0.1664, 0.1546, 0.7417], ["S", "4a", 0.103, 0.4103, 0.2421]], "relaxed_in": "r²SCAN", "starting_structure": "a calculated one from the Open Quantum Materials Database"}, "values": {"band_gap_eV": 4.13, "gap_type": "indirect, but nearly direct", "valence_top_at": "zone-boundary point k = (0.5, 0.5, −0.5)", "conduction_bottom_at": "Γ", "least_direct_gap_eV": 4.15, "least_direct_gap_at": "Γ", "band_gap_with_spin_orbit_eV": 4.11}, "ground_state": {"method": "r²SCAN", "program": "dft", "energy_above_hull_meV_per_atom": 1, "band_gap_eV": 3.76, "magnetic_order": "none"}, "notes_on_the_results": {"notes": ["The gap with spin–orbit coupling is HSE06's, less the 0.02 eV that the coupling takes from the gap in r²SCAN on this structure."]}, "run_times": {"this_property": ["HSE06 single point with band energies (8 atoms, 3×3×3 k-mesh, bands at 5 k-points): 15 s on 16 vCPUs (AMD EPYC).", "r²SCAN+SOC single point with band energies (8 atoms, 48 k-points, with a search for the band edges over many further k-points): 22 s on 16 vCPUs (AMD EPYC).", "Together these used 9.9 vCPU-minutes.", "Of these, the runs added for a study of the band edges with spin–orbit coupling (methods run: r²SCAN+SOC) used 5.9 vCPU-minutes.", "A calculation may also rest on runs that weren't added for it."]}}